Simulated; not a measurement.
{"series": "A molecule breaks one of a surface atom's bonds (the etchant: H₂O; the surface: β-Si₃N₄(0001) with 6.0 NH₂ and 6.0 NH per nm²; the site: 1; the bond: to *N (a back bond); the atom's end groups: (OH)₃; the atom's bonds to the solid: 1; the earlier steps: 2 × H₂O)", "what_changes": "the proton's relay", "about": "These values are gathered from the members' own records, and the series may have further members that aren't given here. A pair of members is compared in the methods that have both. The methods disagree on it if two put it in opposite orders, each by more than any stated margin, and it's otherwise too close to tell if one is within that margin. Signs are counted likewise. A percentage is null where the mean size is within the margin. Agreement between methods doesn't show that they're right.", "quantities": [{"quantity": "the barrier from the lowest earlier minimum on the surface to the saddle, in eV"}, {"quantity": "the largest rise on the whole way from the reactants to the products, any desorption included, in eV"}, {"quantity": "the saddle's energy from the gas, in eV"}, {"quantity": "the adsorption energy, in eV", "methods_and_checks": ["Plane-wave PAW DFT on slabs in VASP 6.6.1, with no zero-point terms. A learned potential proposed the structures, r²SCAN+rVV10 converged them, and any other method is a single point on those. Where 17 saddles from the same search were set against experiments, mostly for small molecules on silicon and metals, r²SCAN+rVV10's energy from the gas was off by 0.38 eV on average (70% of their mean size), and too low in 16. Against seven measured activation energies of eliminations from silanes, halodisilanes and germanes in the gas, r²SCAN+rVV10 with zero-point terms was off by 0.18 eV on average (8%), and missed our mark on the changes between like reactions (0.28 eV off, or about 100% of their mean size). On those molecules ωB97M-V (7%) and CCSD(T) (5%) met our marks. The highest step of one atom's removal didn't predict the measured activation energies of eight whole etches of Si and SiO₂, and missed our mark. Three of those, all by halogens or their atoms, had a stage for which no path to a stable product was found, and the other five were off by 0.8 eV on average (about 80%). These checks, and any counts of repeated searches, are from calculations in our DFT code, another code. The quickest 26 of 28 steps that were searched afresh in both codes had the same sort of outcome, though in one a search found only a part of the path. Their r²SCAN+rVV10 barriers and other energies differed by a mean 0.018 eV (under 2%), and by at most 0.05 eV but for two reaction energies (0.13 and 0.28 eV), whose searches probably found different products. The other 2 weren't compared. RPBE has no dispersion term, so can put a state that dispersion binds, as it does a large adsorbed molecule, far too high. The methods' agreement is therefore also counted without it. A value “on a cluster” is a hybrid's on the slab, corrected to the named method on a cluster that is cut from it, and so isn't independent of that hybrid's."], "members": [{"member": "H₂O", "note": "Its own record lists a doubt.", "r²SCAN+rVV10": -1.32, "CCSD(T) on a cluster": -1.11, "HSE06-D3(BJ)": -1.21, "rev-vdW-DF2": -1.21, "RPBE": -0.5, "ωB97M-V on a cluster": -1.15}, {"member": "a group of the surface", "note": "Its own record lists a doubt.", "r²SCAN+rVV10": -0.66, "CCSD(T) on a cluster": -0.54, "HSE06-D3(BJ)": -0.59, "rev-vdW-DF2": -0.61, "RPBE": -0.27, "ωB97M-V on a cluster": -0.55}], "agreement": {"margin": 0.03, "all methods but CCSD(T) on a cluster and RPBE and ωB97M-V on a cluster": {"on_each_member's_sign": {"agree": 2, "disagree": 0}, "on_each_pair's_order": {"agree": 1, "disagree": 0}}, "all methods": {"on_each_member's_sign": {"agree": 2, "disagree": 0}, "on_each_pair's_order": {"agree": 1, "disagree": 0}}, "HSE06-D3(BJ) against r²SCAN+rVV10": {"on_each_member's_sign": {"agree": 2, "disagree": 0}, "on_each_pair's_order": {"agree": 1, "disagree": 0}, "mean_difference": 0.09, "mean_absolute_difference_as_percent_of_the_mean_size": 9.1, "mean_absolute_difference_in_changes_between_members_as_percent_of_their_mean_size": 6.1}, "rev-vdW-DF2 against r²SCAN+rVV10": {"on_each_member's_sign": {"agree": 2, "disagree": 0}, "on_each_pair's_order": {"agree": 1, "disagree": 0}, "mean_difference": 0.08, "mean_absolute_difference_as_percent_of_the_mean_size": 8.1, "mean_absolute_difference_in_changes_between_members_as_percent_of_their_mean_size": 9.1}, "CCSD(T) on a cluster against r²SCAN+rVV10": {"on_each_member's_sign": {"agree": 2, "disagree": 0}, "on_each_pair's_order": {"agree": 1, "disagree": 0}, "mean_difference": 0.165, "mean_absolute_difference_as_percent_of_the_mean_size": 16.7, "mean_absolute_difference_in_changes_between_members_as_percent_of_their_mean_size": 13.6}, "RPBE against r²SCAN+rVV10": {"on_each_member's_sign": {"agree": 2, "disagree": 0}, "on_each_pair's_order": {"agree": 1, "disagree": 0}, "mean_difference": 0.605, "mean_absolute_difference_as_percent_of_the_mean_size": 61.1, "mean_absolute_difference_in_changes_between_members_as_percent_of_their_mean_size": 65.2}, "ωB97M-V on a cluster against r²SCAN+rVV10": {"on_each_member's_sign": {"agree": 2, "disagree": 0}, "on_each_pair's_order": {"agree": 1, "disagree": 0}, "mean_difference": 0.14, "mean_absolute_difference_as_percent_of_the_mean_size": 14.1, "mean_absolute_difference_in_changes_between_members_as_percent_of_their_mean_size": 9.1}}}, {"quantity": "the reaction energy, in eV", "methods_and_checks": ["Plane-wave PAW DFT on slabs in VASP 6.6.1, with no zero-point terms. A learned potential proposed the structures, r²SCAN+rVV10 converged them, and any other method is a single point on those. Where 17 saddles from the same search were set against experiments, mostly for small molecules on silicon and metals, r²SCAN+rVV10's energy from the gas was off by 0.38 eV on average (70% of their mean size), and too low in 16. Against seven measured activation energies of eliminations from silanes, halodisilanes and germanes in the gas, r²SCAN+rVV10 with zero-point terms was off by 0.18 eV on average (8%), and missed our mark on the changes between like reactions (0.28 eV off, or about 100% of their mean size). On those molecules ωB97M-V (7%) and CCSD(T) (5%) met our marks. The highest step of one atom's removal didn't predict the measured activation energies of eight whole etches of Si and SiO₂, and missed our mark. Three of those, all by halogens or their atoms, had a stage for which no path to a stable product was found, and the other five were off by 0.8 eV on average (about 80%). These checks, and any counts of repeated searches, are from calculations in our DFT code, another code. The quickest 26 of 28 steps that were searched afresh in both codes had the same sort of outcome, though in one a search found only a part of the path. Their r²SCAN+rVV10 barriers and other energies differed by a mean 0.018 eV (under 2%), and by at most 0.05 eV but for two reaction energies (0.13 and 0.28 eV), whose searches probably found different products. The other 2 weren't compared. RPBE has no dispersion term, so can put a state that dispersion binds, as it does a large adsorbed molecule, far too high. The methods' agreement is therefore also counted without it. A value “on a cluster” is a hybrid's on the slab, corrected to the named method on a cluster that is cut from it, and so isn't independent of that hybrid's. A relay comes back unchanged, so it can't change this energy. Any differences here only show which forms of the surface and the product each case's search found."], "members": [{"member": "H₂O", "note": "Its own record lists a doubt.", "r²SCAN+rVV10": -0.07, "CCSD(T) on a cluster": -0.01, "HSE06-D3(BJ)": 0.01, "rev-vdW-DF2": -0.03, "RPBE": -0.89, "ωB97M-V on a cluster": -0.02}, {"member": "a group of the surface", "note": "Its own record lists a doubt.", "r²SCAN+rVV10": -0.07, "CCSD(T) on a cluster": -0.03, "HSE06-D3(BJ)": 0.01, "rev-vdW-DF2": -0.04, "RPBE": -0.89, "ωB97M-V on a cluster": -0.03}], "agreement": {"margin": 0.03, "all methods but CCSD(T) on a cluster and RPBE and ωB97M-V on a cluster": {"on_each_member's_sign": {"agree": 0, "disagree": 0, "too_close_to_tell": 2}, "on_each_pair's_order": {"agree": 0, "disagree": 0, "too_close_to_tell": 1}}, "all methods": {"on_each_member's_sign": {"agree": 0, "disagree": 0, "too_close_to_tell": 2}, "on_each_pair's_order": {"agree": 0, "disagree": 0, "too_close_to_tell": 1}}, "HSE06-D3(BJ) against r²SCAN+rVV10": {"on_each_member's_sign": {"agree": 0, "disagree": 0, "too_close_to_tell": 2}, "on_each_pair's_order": {"agree": 0, "disagree": 0, "too_close_to_tell": 1}, "mean_difference": 0.08, "mean_absolute_difference_as_percent_of_the_mean_size": 114.3, "mean_absolute_difference_in_changes_between_members_as_percent_of_their_mean_size": null}, "rev-vdW-DF2 against r²SCAN+rVV10": {"on_each_member's_sign": {"agree": 1, "disagree": 0, "too_close_to_tell": 1}, "on_each_pair's_order": {"agree": 0, "disagree": 0, "too_close_to_tell": 1}, "mean_difference": 0.035, "mean_absolute_difference_as_percent_of_the_mean_size": 50.0, "mean_absolute_difference_in_changes_between_members_as_percent_of_their_mean_size": null}, "CCSD(T) on a cluster against r²SCAN+rVV10": {"on_each_member's_sign": {"agree": 0, "disagree": 0, "too_close_to_tell": 2}, "on_each_pair's_order": {"agree": 0, "disagree": 0, "too_close_to_tell": 1}, "mean_difference": 0.05, "mean_absolute_difference_as_percent_of_the_mean_size": 71.4, "mean_absolute_difference_in_changes_between_members_as_percent_of_their_mean_size": null}, "RPBE against r²SCAN+rVV10": {"on_each_member's_sign": {"agree": 2, "disagree": 0}, "on_each_pair's_order": {"agree": 0, "disagree": 0, "too_close_to_tell": 1}, "mean_difference": -0.82, "mean_absolute_difference_as_percent_of_the_mean_size": 1171.4, "mean_absolute_difference_in_changes_between_members_as_percent_of_their_mean_size": null}, "ωB97M-V on a cluster against r²SCAN+rVV10": {"on_each_member's_sign": {"agree": 0, "disagree": 0, "too_close_to_tell": 2}, "on_each_pair's_order": {"agree": 0, "disagree": 0, "too_close_to_tell": 1}, "mean_difference": 0.045, "mean_absolute_difference_as_percent_of_the_mean_size": 64.3, "mean_absolute_difference_in_changes_between_members_as_percent_of_their_mean_size": null}}}]}